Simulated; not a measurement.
{"formula": "Sn2IF3", "space_group": "C222_1", "property": "effective masses", "method": {"name": "r²SCAN without spin–orbit coupling or phonons, as the bare bands' conductivity masses, averaged over each edge's carriers at 300 K", "program": "The DFT code and BoltzTraP2 26.3.1", "known_error": "In our tests against HSE06 with spin–orbit coupling, r²SCAN's mean masses were 8% off for the electrons of 12 semiconductors and 13% off for the holes of nine, which were mostly too light."}, "notes": ["A carrier's mass is the harmonic mean over directions.", "The distance to the next band is the least at one k-point, among the states within 0.1 eV of the edge.", "Spin–orbit coupling on its heavy atoms can change the masses markedly.", "Coordinates of k are in the reciprocal axes of the conventional cell.", "The remaining notes are on the crystal's structure and ground state.", "The gap of a halide in r²SCAN is typically 25 to 35% too narrow, by our tests.", "With spin–orbit coupling a gap in r²SCAN is usually too narrow, so it needn't be nearer the real one than the gap without."], "structure": {"cell": {"a": 4.418, "b": 14.121, "c": 9.008}, "sites": [["Sn", "8c", 0.0528, 0.141, 0.0382], ["I", "4b", 0, 0.4989, 0.25], ["F", "4b", 0, 0.2068, 0.25], ["F", "8c", -0.0079, 0.2884, 0.9591]], "relaxed_in": "r²SCAN", "starting_structure": "a calculated one from the Materials Project"}, "values": {"electron_mass_mₑ": 0.49, "electron_masses_by_direction_mₑ": {"along a": 0.36, "along c": 0.37, "along b": 1.5}, "electron_density_of_states_mass_mₑ": 0.58, "effective_density_of_conduction_states_at_300_K_per_cm3": 1.1e+19, "conduction_bottom_at": "Γ", "distance_to_the_next_conduction_band_eV": 0.13, "hole_mass_mₑ": 0.82, "hole_masses_by_direction_mₑ": {"along a": 0.51, "along c": 0.9, "along b": 1.7}, "hole_density_of_states_mass_mₑ": 0.87, "effective_density_of_valence_states_at_300_K_per_cm3": 2e+19, "valence_top_at": "zone-boundary point k = (0, 1, 0)", "distance_to_the_next_valence_band_eV": 0.16}, "ground_state": {"method": "r²SCAN", "program": "dft", "energy_above_hull_meV_per_atom": 0, "magnetic_order": "none"}, "run_times": {"this_property": ["r²SCAN single point with band energies, 2 runs (12 atoms, 45 k-points): 11 s (bands at 12 k-points) and 26 s (bands at 52 k-points) on 4 vCPUs (AMD EPYC).", "r²SCAN single point with band energies, 4 runs (12 atoms, 45 k-points): from 21 s to 27 s (both of those: bands at 320 k-points) on 16 vCPUs (AMD EPYC), summing to 95 s.", "BoltzTraP2, band interpolation and Boltzmann transport (12 atoms, 4 bands, 560 irreducible k-points): 34 s on 4 vCPUs (AMD EPYC).", "Together these used 30 vCPU-minutes."]}}